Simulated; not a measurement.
{"formula": "BaPd(IO3)4", "space_group": "P1", "property": "relaxed structure and formation energy", "method": {"name": "r²SCAN", "program": "our DFT code", "known_error": "On oxides and halides in our tests, it missed measured formation enthalpies by 0.07 eV per atom and volumes by 1% on average. Its competing phases and elements may have used one too. Put on one zero, their energies agreed within 0.13 meV per atom in nine of ten, but about one magnetic run in fifty ended in another state."}, "notes": ["A learned potential took the relaxation's first steps, and DFT finished it. No distortion of lower symmetry was looked for, except any that an order of spins or orbitals brings, so the crystal may be unstable against one.", "The values with spin–orbit coupling rest on a further run, with no atom moved. All the others leave it out. In our tests on six compounds, our DFT code and VASP differed by 0.01 eV per atom on average in the coupling's effect on the formation energy.", "The hull is built from a list of measured and predicted phases of these elements, in the same method. Most of those were relaxed by a learned potential and then loosely by DFT, which in a few left the potential's cell as it was.", "In our tests the cohesive energies of 22 transition metals missed by 0.4 eV per atom on average, and a compound carries its elements' errors in proportion.", "A label such as I1 counts that element's sites, in the structure's order.", "The formation energy is relative to bcc Ba, fcc Pd (ferromagnetic in r²SCAN, unlike the real metal; the moments lower that metal by about 10 meV per Pd atom), solid I₂ and O₂ molecules.", "Our list of phases has no other structure of this formula, so none was compared.", "In our tests on compounds of Rh, Ir, Pd, Pt or Au with oxygen or a halogen, the gap in r²SCAN was typically 30 to 50% narrower than HSE06's, which may itself be too wide."], "values": {"formation_energy_eV_per_atom": -0.727, "energy_above_hull_meV_per_atom": 0, "cohesive_energy_eV_per_atom": 3.24, "band_gap_eV": 2.35, "gap_is_direct": false, "least_direct_gap_eV": 2.41, "density_g_per_cm3": 5.15, "volume_Å3_per_atom": 16.9, "magnetic_order": "none", "formation_energy_with_spin_orbit_eV_per_atom": -0.714, "band_gap_with_spin_orbit_eV": 2.29, "least_direct_gap_with_spin_orbit_eV": 2.34, "dimensions_of_bonding": 3, "is_polar": true, "nearest_neighbours_Å": {"I–O": 1.8, "Pd–O": 2.0, "Ba–O": 2.74}, "neighbours": {"Ba": "10 O (8 at 2.74 to 2.99 and 2 at 3.39 to 3.42 Å) [2 more O at 4.06 to 4.08 Å]", "Pd": "4 O (2 at 2.00, 1 at 2.01 and 1 at 2.02 Å) [PdO₄ square, angles 86 to 94°]", "I1, I2, I3 and I4": "3 O at 1.80 to 1.87 Å [IO₃ trigonal pyramid]", "O1, O4, O8, O9, O10 and O11": "1 I at 1.81 to 1.82 Å and 1 Ba at 2.74 to 2.79 Å", "O2 and O5": "1 I at 1.85 to 1.86 Å, 1 Pd at 2.00 to 2.01 Å (I–O–Pd 119 to 122°) and 1 Ba at 3.39 to 3.42 Å", "O3 and O6": "1 I at 1.86 to 1.87 Å, 1 Pd at 2.00 to 2.02 Å (I–O–Pd 115 to 117°) and 1 Ba at 2.94 to 2.99 Å", "O7 and O12": "1 I at 1.80 to 1.81 Å"}, "shortest_distances_of_other_pairs_Å": {"Ba–Pd": 3.97}, "lowest_mixture_of_other_formulas": [{"formula": "Ba(IO3)2", "space_group": "C2/c", "share_of_atoms": 0.5, "formation_energy_eV_per_atom": -1.139, "structure_is_from": "the Materials Project"}, {"formula": "I2O5", "space_group": "P2_1/c", "share_of_atoms": 0.389, "formation_energy_eV_per_atom": -0.221, "structure_is_from": "the Materials Project"}, {"formula": "PdO", "space_group": "P4_2/mmc", "share_of_atoms": 0.111, "formation_energy_eV_per_atom": -0.586, "structure_is_from": "the Materials Project"}], "energy_above_that_mixture_meV_per_atom": -6}, "measured": ["Measured at an unlisted temperature: a = 5.753 Å, b = 7.330 Å, c = 8.119 Å, α = 105.49°, β = 94.39° and γ = 112.42° (Sun et al., Inorganic Chemistry, 2010; COD 4316840). The relaxed volume is 1.8% larger. In the measured cell, the relaxed fractional coordinates put every atom within 0.05 Å of its measured place.", "Measured: band gap 1.97 eV (UV-vis diffuse reflectance).", "Measured: volume 16.60 Å³/atom (293 K, diffraction)."], "structure": {"cell": {"a": 5.835, "b": 7.374, "c": 8.109, "alpha": 105.35, "beta": 94.36, "gamma": 112.66}, "sites": [["Ba", "1a", 0.0008, 0.0003, 0.0003], ["Pd", "1a", 0.2191, 0.9977, 0.4747], ["I", "1a", 0.3011, 0.6928, 0.6898], ["I", "1a", 0.3075, 0.6432, 0.1739], ["I", "1a", 0.6111, 0.3441, 0.848], ["I", "1a", 0.6823, 0.308, 0.3425], ["O", "1a", 0.0326, 0.3955, 0.0943], ["O", "1a", 0.0801, 0.7809, 0.5928], ["O", "1a", 0.111, 0.7894, 0.2356], ["O", "1a", 0.1692, 0.697, 0.8862], ["O", "1a", 0.2919, 0.2109, 0.7066], ["O", "1a", 0.3401, 0.2131, 0.3528], ["O", "1a", 0.424, 0.6436, 0.3865], ["O", "1a", 0.483, 0.3109, 0.0417], ["O", "1a", 0.5765, 0.9396, 0.774], ["O", "1a", 0.6306, 0.6018, 0.8781], ["O", "1a", 0.688, 0.0639, 0.2283], ["O", "1a", 0.8121, 0.3393, 0.5637]], "relaxed_in": "r²SCAN", "before_relaxation": {"source": "a measured one from the Crystallography Open Database", "space_group": "P1", "cell": {"a": 5.753, "b": 7.33, "c": 8.119, "alpha": 105.49, "beta": 94.39, "gamma": 112.42}, "sites": [["Ba", "1a", 0, 0, 0], ["Pd", "1a", 0.2128, 0.9973, 0.4757], ["I", "1a", 0.2985, 0.6913, 0.6889], ["I", "1a", 0.3077, 0.6441, 0.1756], ["I", "1a", 0.6072, 0.3428, 0.8489], ["I", "1a", 0.6821, 0.307, 0.3455], ["O", "1a", 0.0314, 0.3975, 0.0949], ["O", "1a", 0.0744, 0.7745, 0.5884], ["O", "1a", 0.1074, 0.7906, 0.2329], ["O", "1a", 0.1694, 0.6942, 0.8845], ["O", "1a", 0.2884, 0.212, 0.7066], ["O", "1a", 0.3424, 0.2166, 0.3568], ["O", "1a", 0.4244, 0.6466, 0.3865], ["O", "1a", 0.4844, 0.3097, 0.0453], ["O", "1a", 0.5784, 0.938, 0.7711], ["O", "1a", 0.6264, 0.6029, 0.8772], ["O", "1a", 0.6944, 0.0628, 0.227], ["O", "1a", 0.8134, 0.3406, 0.5641]]}}, "notes_on_the_results": {"notes": ["Through its 10 O, Ba shares edges with 2 Pd and 2 I, and corners with 6 I. Through its 4 O, Pd shares edges with 2 Ba, and corners with 4 I. Through their 3 O, I1 and I3 each share an edge with 1 Ba, and corners with 1 Ba and 1 Pd. Through their 3 O, I2 and I4 each share corners with 2 Ba and 1 Pd.", "The relaxed crystal is itself among the listed phases, one from the Materials Project, and the Materials Project or the COD lists a sample in its space group.", "No moments survive from a start with parallel spins.", "The band gap is indirect, from the zone-boundary point k = (0, 0, 0.5) to the zone-boundary point k = (0.5, 0, −0.5). The least direct gap lies at a point near k = (−0.42, 0.05, 0.45). Here k is in the reciprocal axes of the conventional cell."]}, "run_times": {"relaxation_and_ground_state": ["Our DFT code, r²SCAN single point, 2 runs (18 atoms): 10 s (36 k-points, spin-polarised) and 17 s (140 k-points) on 16 vCPUs (AMD EPYC).", "Our DFT code, r²SCAN single point (18 atoms, 24 k-points): 17 s on 4 vCPUs (Intel Xeon).", "Our DFT code, r²SCAN relaxation (18 atoms, 36 k-points, 8 steps): 14 s on 16 vCPUs (AMD EPYC).", "Our DFT code, r²SCAN single point with band energies, 3 runs (18 atoms, 36 k-points): from 9 s (bands at 30 k-points) to 17 s (bands at 45 k-points) on 16 vCPUs, summing to 41 s.", "Our DFT code, r²SCAN+SOC single point with band energies (18 atoms, 24 k-points, bands at 15 k-points): 33 s on 16 vCPUs (Intel Xeon).", "Together these used 32 vCPU-minutes."]}}